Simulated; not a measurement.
{"material": "amorphous Si₇₇Y₁₇La₆ oxide", "family": "silicate glasses and oxynitrides", "design": {"base": "Si", "second": "Y", "second_percent": 17, "third": "La", "third_percent": 6, "fourth": null, "fourth_percent": 0, "nitrogen": 0}, "nominal_atomic_percent": {"La": 2.08, "O": 65.34, "Si": 26.69, "Y": 5.89}, "method": "One cell of this glass, which learned potentials quenched from the melt and DFT then relaxed. One cell's values scatter about the glass's. Springs kept the hot anions from pairing. So fast a quench leaves more disorder than a real glass has, and the composition may really crystallise or unmix. VASP then calculated the cells in r²SCAN+rVV10 at one k-point, without spin. A cell counts as relaxed if no force is over 0.15 eV/Å. A learned potential proposes how the ions follow a strain or a field, and directions in which it slides are pinned. That can leave one cell's modulus a fifth too high. The moduli are Voigt's averages, an upper bound. Neighbours are counted within 1.32 times the cation's usual distance to its three nearest anions, and their means are over the cations. The mean bond length averages each kind of bond's median. The formation energy is from the elements' crystals and molecules, whose runs had their own cutoff and k-meshes, with no correction. The electrons' responses are plain r²SCAN's. The spectrum is of independent electrons on a finer mesh, with the empty bands raised by HSE06's shift. Tauc's line is fitted where α is 30,000 to 200,000 per cm, and no gap is given where it ends well below the cells' lowest transitions. The index is at 633 nm, from ε∞ in a finite field, with that spectrum's dispersion.", "check_against_measurements": {"summary": "Against measurements on dense films and bulk glasses of oxides and oxynitrides, this method's mean error, and its root-mean-square error in a change, were: density 1% low and 5% (45 cases); Young's modulus 18% low and 21% (29 cases); index 1% high and 3% (34 cases); dielectric constant κ 3% low and 37% (76 cases); Tauc gap 13% low and 23% (31 cases, and 1 with no value). Over amorphous materials of all sorts, they were 1% high and 2% for 50 bond lengths, and 1% high and 13% for 53 coordination numbers. No formation energy or thermal conductivity was compared.", "properties": {"density": {"bar": "met", "least_change_taken_as_resolved": "12%"}, "Young's modulus": {"bar": "missed, with an error in a change of 21% (23% among films), against a bar of 11% and 64% for predicting no change", "least_change_taken_as_resolved": "26%"}, "refractive index": {"bar": "missed, with an error in a change of 4.1% among films, against a bar of 3.5% and 19% for predicting no change", "least_change_taken_as_resolved": "7%"}, "dielectric constant κ": {"bar": "missed, with an error in a change of 37% (45% among films), against a bar of 15% and 90% for predicting no change", "least_change_taken_as_resolved": "57%"}, "Tauc gap": {"bar": "missed, with an error in a change of 23%, against a bar of 9% and 39% for predicting no change", "least_change_taken_as_resolved": "26%"}, "mean bond length": {"bar": "missed, with an error in a change of 2.7% among films, against a bar of 2% and 22% for predicting no change", "least_change_taken_as_resolved": "4%"}, "mean coordination number": {"bar": "missed, with an error in a change of 13% (15% among films), against a bar of 10% and 69% for predicting no change", "least_change_taken_as_resolved": "17%"}}}, "atoms_in_the_cell": {"La": 2, "O": 66, "Si": 27, "Y": 6}, "density_g_per_cm3": 3.027, "youngs_modulus_gpa": 55.671, "mean_coordination": 4.457, "mean_bond_length_angstrom": 1.855, "formation_energy_ev_per_atom": -3.16, "static_dielectric_constant": 6.884, "refractive_index": 1.594, "tauc_gap_ev": 6.782, "bulk_modulus_gpa": 38.976, "shear_modulus_gpa": 22.057, "electronic_dielectric_constant": 2.507, "hse06_gap_between_levels_at_gamma_ev": 5.754, "failures": [], "structure_from_the_learned_potential": {"cubic_cell_side_angstrom": 11.325, "positions_angstrom": {"La": [[9.406, 8.849, 1.779], [0.911, 6.168, 10.277]], "O": [[7.645, 5.38, 10.27], [9.825, 4.763, 7.985], [8.9, 7.668, 3.619], [3.814, 0.402, 8.751], [6.16, 1.876, 6.056], [8.35, 1.38, 4.603], [2.786, 7.657, 2.688], [0.069, 4.71, 2.086], [5.015, 0.328, 1.979], [1.871, 9.859, 1.756], [9.609, 9.578, 10.463], [2.741, 2.809, 5.829], [1.238, 1.44, 4.266], [11.257, 10.751, 6.011], [2.29, 7.209, 8.321], [11.099, 2.757, 6.792], [6.938, 2.036, 1.525], [1.956, 4.418, 0.183], [3.874, 1.132, 4.162], [0.673, 10.536, 10.892], [5.07, 8.086, 1.591], [8.528, 7.541, 9.069], [4.538, 2.909, 8.834], [4.512, 4.278, 4.062], [1.511, 9.149, 4.429], [7.706, 3.666, 3.549], [2.589, 5.922, 5.031], [3.865, 9.917, 3.566], [10.601, 10.254, 3.495], [10.272, 2.963, 4.071], [5.296, 1.367, 10.878], [5.971, 9.269, 10.706], [7.326, 7.383, 0.618], [7.294, 9.689, 1.666], [4.827, 5.389, 6.375], [8.096, 8.563, 6.014], [11.092, 7.838, 8.897], [4.132, 5.579, 1.826], [7.402, 5.507, 7.663], [9.189, 3.264, 1.457], [4.881, 6.856, 4.018], [1.223, 1.001, 8.355], [10.293, 0.863, 9.786], [9.269, 5.888, 1.044], [9.169, 6.179, 5.81], [5.993, 7.121, 9.168], [7.85, 11.176, 6.498], [0.981, 4.194, 8.778], [2.353, 3.82, 2.785], [10.721, 4.306, 10.88], [4.555, 2.935, 1.664], [0.684, 2.311, 1.292], [6.7, 9.474, 8.128], [6.144, 11.127, 4.383], [4.253, 8.938, 8.744], [1.981, 9.826, 8.134], [2.731, 0.207, 6.313], [6.939, 4.729, 1.336], [10.724, 8.24, 5.431], [9.364, 9.771, 7.966], [9.99, 11.294, 1.058], [0.462, 5.208, 6.376], [0.243, 8.051, 0.641], [8.466, 3.677, 6.016], [2.781, 1.87, 10.644], [2.359, 8.568, 10.581]], "Si": [[5.753, 8.725, 9.206], [11.31, 9.713, 4.825], [10.414, 10.995, 10.863], [7.731, 5.847, 0.484], [9.739, 8.621, 9.118], [7.64, 3.401, 1.961], [2.606, 1.325, 5.148], [4.101, 1.693, 9.778], [4.765, 11.268, 3.525], [7.023, 0.749, 5.382], [2.705, 8.635, 8.967], [9.149, 7.656, 5.163], [5.408, 1.645, 1.127], [8.739, 2.972, 4.585], [2.464, 0.067, 7.922], [10.151, 4.509, 1.019], [6.366, 8.714, 0.854], [7.938, 9.7, 7.139], [2.502, 9.189, 3.099], [8.706, 5.039, 6.844], [11.288, 4.173, 7.551], [1.283, 9.237, 0.337], [1.329, 3.791, 1.496], [3.974, 4.125, 2.543], [4.212, 5.674, 4.951], [4.28, 7.045, 2.516], [7.402, 6.372, 9.023]], "Y": [[1.007, 3.739, 4.786], [1.375, 7.149, 6.342], [10.571, 0.708, 7.514], [10.842, 1.108, 2.783], [4.751, 3.282, 6.795], [0.861, 2.445, 10.227]]}}, "structure_relaxed_by_dft": {"cubic_cell_side_angstrom": 11.293, "positions_angstrom": {"La": [[9.369, 8.825, 1.782], [0.949, 6.149, 10.257]], "O": [[7.621, 5.356, 10.252], [9.8, 4.74, 7.984], [8.875, 7.601, 3.6], [3.792, 0.399, 8.717], [6.149, 1.865, 6.037], [8.339, 1.37, 4.571], [2.76, 7.629, 2.665], [0.078, 4.706, 2.094], [4.997, 0.302, 1.96], [1.871, 9.855, 1.749], [9.573, 9.536, 10.437], [2.744, 2.808, 5.813], [1.236, 1.437, 4.245], [11.224, 10.738, 5.996], [2.299, 7.176, 8.304], [11.073, 2.754, 6.767], [6.918, 2.028, 1.527], [1.977, 4.409, 0.198], [3.873, 1.13, 4.137], [0.664, 10.514, 10.842], [5.033, 8.082, 1.569], [8.504, 7.505, 9.03], [4.524, 2.909, 8.815], [4.524, 4.271, 4.06], [1.499, 9.126, 4.417], [7.667, 3.661, 3.557], [2.583, 5.915, 5.005], [3.859, 9.872, 3.572], [10.555, 10.214, 3.487], [10.247, 2.98, 4.058], [5.286, 1.347, 10.836], [5.938, 9.264, 10.665], [7.293, 7.377, 0.609], [7.261, 9.684, 1.664], [4.82, 5.404, 6.368], [8.062, 8.523, 5.99], [11.077, 7.804, 8.873], [4.143, 5.56, 1.822], [7.363, 5.462, 7.65], [9.156, 3.27, 1.462], [4.872, 6.858, 4.004], [1.205, 1.0, 8.325], [10.243, 0.863, 9.753], [9.242, 5.887, 1.046], [9.148, 6.144, 5.812], [5.964, 7.101, 9.146], [7.851, 11.142, 6.469], [0.988, 4.169, 8.762], [2.359, 3.811, 2.792], [10.705, 4.294, 10.86], [4.539, 2.911, 1.658], [0.679, 2.302, 1.301], [6.692, 9.453, 8.102], [6.141, 11.08, 4.361], [4.242, 8.929, 8.682], [1.958, 9.79, 8.094], [2.723, 0.196, 6.277], [6.905, 4.732, 1.354], [10.681, 8.217, 5.424], [9.354, 9.729, 7.936], [9.963, 11.264, 1.06], [0.468, 5.204, 6.367], [0.257, 8.03, 0.634], [8.438, 3.642, 6.02], [2.768, 1.85, 10.625], [2.38, 8.572, 10.552]], "Si": [[5.733, 8.708, 9.168], [11.268, 9.686, 4.821], [10.368, 10.963, 10.828], [7.699, 5.842, 0.493], [9.718, 8.582, 9.091], [7.607, 3.399, 1.968], [2.605, 1.328, 5.124], [4.085, 1.683, 9.748], [4.758, 11.224, 3.512], [7.015, 0.74, 5.358], [2.701, 8.615, 8.932], [9.118, 7.611, 5.147], [5.393, 1.623, 1.117], [8.719, 2.967, 4.578], [2.442, 0.066, 7.883], [10.127, 4.508, 1.027], [6.334, 8.712, 0.845], [7.927, 9.665, 7.11], [2.491, 9.163, 3.089], [8.677, 5.007, 6.843], [11.263, 4.164, 7.535], [1.288, 9.226, 0.33], [1.336, 3.777, 1.503], [3.979, 4.108, 2.543], [4.209, 5.675, 4.941], [4.265, 7.032, 2.503], [7.369, 6.343, 9.001]], "Y": [[1.005, 3.747, 4.768], [1.377, 7.145, 6.329], [10.506, 0.724, 7.488], [10.805, 1.098, 2.786], [4.762, 3.297, 6.786], [0.844, 2.422, 10.198]]}}, "run_times": ["melt and quench on the learned potential PET-MAD-S 1.6 (with VASP's single points, to correct its pressure), 6 runs (101 atoms): 6,676 to 8,158 s each on 4 vCPUs (AMD EPYC).", "r²SCAN+rVV10 relaxation in VASP, 6 runs (101 atoms): 364 to 1,110 s each on 16 vCPUs (AMD EPYC, Intel Xeon).", "r²SCAN response to a field in VASP, 4 runs (101 atoms): 2,194 to 2,552 s each on 16 vCPUs (AMD EPYC).", "r²SCAN+rVV10 force constants in VASP, 4 runs (101 atoms): 618 to 906 s each on 16 vCPUs (AMD EPYC).", "r²SCAN+rVV10 elastic constants in VASP, 6 runs (101 atoms): 864 to 1,700 s each on 16 vCPUs (AMD EPYC).", "HSE06 levels in VASP, 4 runs (101 atoms): 259 to 518 s each on 16 vCPUs (AMD EPYC, Intel Xeon).", "r²SCAN optical spectrum in VASP, 4 runs (101 atoms): 618 to 1,346 s each on 16 vCPUs (AMD EPYC).", "r²SCAN response to a field in VASP (again, by damped steps, as the Born charges had missed their sum rule), 2 runs (101 atoms): 2,944 to 3,013 s each on 16 vCPUs (AMD EPYC)."]}